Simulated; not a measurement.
{"formula": "Al2CO", "space_group": "Pna2_1", "property": "electronic permittivity and Born charges", "method": {"name": "HSE06 perturbation theory, with the ions held, on the structure from r²SCAN", "program": "dft", "known_error": "In our tests of HSE06 on 19 crystals without moments, the electronic permittivity was typically 2% from the measured one, and at worst 35% too low."}, "notes": ["The indices and the reflectance, at normal incidence, hold well below the gap and above the vibrations, and the polarisability is by Clausius and Mossotti's relation. A single permittivity is a mean over directions, and the single index and the reflectance follow from the mean electronic permittivity. The principal indices are listed lowest first, and the birefringence is their spread.", "Tensors have x along a and y in the plane of a and b, and a Born tensor is that of the atom at its site's listed position, with a row for each direction of the field. An element's sites are numbered in the structure's order.", "The structure's stability wasn't tested in HSE06.", "The remaining notes are on the crystal's structure and ground state.", "The gap in r²SCAN is typically 20 to 30% too narrow, by our tests."], "values": {"electronic_permittivity": 4.82, "refractive_index": 2.2, "principal_refractive_indices": [2.178, 2.18, 2.228], "birefringence": 0.05, "reflectance_below_the_gap": 0.14, "electronic_polarisability_Å3_per_formula_unit": 5.95, "electronic_permittivity_tensor": [[4.75, 0, 0], [0, 4.74, 0], [0, 0, 4.96]], "born_charges_e": [{"site": "Al1", "mean": 2.57, "tensor": [[2.74, -0.07, -0.01], [-0.18, 2.59, -0.14], [-0.03, -0.2, 2.37]]}, {"site": "Al2", "mean": 2.7, "tensor": [[2.44, 0.07, 0.05], [0.11, 2.58, 0.07], [-0.04, 0.08, 3.08]]}, {"site": "C", "mean": -2.64, "tensor": [[-2.69, -0.06, 0], [-0.13, -2.52, -0.04], [0.02, -0.01, -2.72]]}, {"site": "O", "mean": -2.63, "tensor": [[-2.49, -0.02, 0], [0.2, -2.65, 0.04], [-0.03, 0.02, -2.74]]}]}, "measured": ["Measured on Al2OC (hexagonal, P63mc): refractive index 2.11 (at 589 nm, in the basal plane).", "Measured on Al2OC (hexagonal, P63mc): refractive index 2.16 (at 589 nm, along c)."], "structure": {"cell": {"a": 5.603, "b": 6.259, "c": 5.073}, "sites": [["Al", "4a", 0.0771, 0.1336, 0], ["Al", "4a", 0.0805, 0.618, 0.0049], ["C", "4a", 0.1015, 0.6236, 0.3842], ["O", "4a", 0.0795, 0.1239, 0.3819]], "relaxed_in": "r²SCAN", "starting_structure": "a calculated one from the Alexandria database"}, "ground_state": {"method": "r²SCAN", "program": "dft", "energy_above_hull_meV_per_atom": 82, "magnetic_order": "none"}, "run_times": {"this_property": ["HSE06 single point (16 atoms, 3×3×3 k-mesh): 11 s on 16 vCPUs (AMD EPYC).", "HSE06 DFPT permittivity and Born charges with their ground state (16 atoms, 3×3×3 k-mesh, further k-points of its own for the field's response): 33 s on 16 vCPUs (AMD EPYC).", "Together these used 12 vCPU-minutes."]}}